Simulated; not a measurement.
{"formula": "RbFe2Cl6", "space_group": "C2", "property": "magnetic ground state among collinear orders", "method": {"name": "r²SCAN+U+rVV10 (U = 2.5 eV on Fe)", "program": "dft", "known_error": "On oxides and halides with a U in our tests, it told rightly whether a magnet has a net moment or is an antiferromagnet in 158 of 184, missed measured ordered moments by 0.3 μB on average, and gave an order to 10 of 11 that really have none. Its competing phases and elements may have used any of our builds. Put on one zero, their energies agreed within 0.13 meV per atom in nine of ten, but about one magnetic run in fifty ended in another state."}, "notes": ["The moments are spins alone, and a site's is that within a sphere whose radius is about 0.4 of its atom's shortest bond.", "A label such as Fe1 counts that element's sites, in the structure's order.", "In our tests on five chlorides and bromides, the gap in r²SCAN with a U was up to 1.5 eV too narrow.", "With a U, an order of the d orbitals can distort a crystal far more than it really does."], "caution": "Some of these results are doubtful; see the notes after them.", "structure": {"cell": {"a": 12.786, "b": 14.54, "c": 6.015, "beta": 97.45}, "sites": [["Rb", "2a", 0, 0, 0], ["Rb", "2b", 0, 0.2483, 0.5], ["Fe", "4c", 0.1892, 0.5478, 0.4572], ["Fe", "4c", 0.1925, 0.7102, 0.9392], ["Cl", "4c", 0.1003, 0.8254, 0.7772], ["Cl", "4c", 0.1178, 0.4262, 0.2927], ["Cl", "4c", 0.1303, 0.2038, 0.0115], ["Cl", "4c", 0.1305, 0.6799, 0.2964], ["Cl", "4c", 0.137, 0.0452, 0.5171], ["Cl", "4c", 0.1404, 0.5571, 0.801]], "relaxed_in": "r²SCAN+U+rVV10 (U = 2.5 eV on Fe)", "starting_structure": "a calculated one from the Alexandria database"}, "values": {"magnetic_order": "antiferromagnetic", "kind_of_order_is_decided_in_this_method": true, "net_moment_μB_per_formula_unit": 0.0, "site_moments_μB": {"Fe1": [3.87, -3.87], "Fe2": [3.4, -3.4], "Cl2": [0.17, -0.17], "Cl1": [0.06, -0.06], "Cl3": [0.05, -0.05], "Cl5": [0.14, -0.14], "Cl6": [0.1, -0.1], "Cl4": [0.11, -0.11]}, "list_of_orders": [{"order": "the ground state's order (spins opposed in all of the Fe1–Fe2 pairs at 3.69 Å, all at 3.91 Å, all of the Fe1–Fe1 pairs at 4.95 Å and all of the Fe1–Fe2 pairs at 5.77 Å)", "energy_meV_per_magnetic_atom": -13.2}, {"order": "spins opposed in all of the Fe1–Fe2 pairs at 3.69 Å, all at 3.91 Å, all of the Fe1–Fe1 pairs at 4.95 Å and none of the Fe1–Fe2 pairs at 5.77 Å", "energy_meV_per_magnetic_atom": -12.8}, {"order": "spins opposed in all of the Fe1–Fe2 pairs at 3.69 Å, all at 3.91 Å, none of the Fe1–Fe1 pairs at 4.95 Å and all of the Fe1–Fe2 pairs at 5.77 Å", "energy_meV_per_magnetic_atom": -12.0}, {"order": "parallel spins", "energy_meV_per_magnetic_atom": 0}]}, "ground_state": {"method": "r²SCAN+U+rVV10", "program": "dft", "energy_above_hull_meV_per_atom": 95}, "notes_on_the_results": {"notes": ["By their coarse meshes of k-points, the list's energies can be several meV off.", "The crystal's relaxation began in space group C2/c with 18 atoms in the primitive cell, and didn't keep that symmetry.", "Spins are opposed in all of the Fe1–Fe2 pairs at 3.74 Å and in all at 3.91 Å. The spins form alternating (1 0 −1) layers, 2.8 Å apart.", "This is the lowest state found from 19 collinear starts. The list's distances and energies, per Fe, are from rougher runs with fewer k-points, on the structure relaxed from parallel spins. With the two compared states relaxed and with the full k-points, this state lies 15.5 meV per Fe below parallel spins. The list leaves out further states, from −11.5 up.", "The electrons with a U may settle in several states, and this is the lowest that a search found in this cell. The orbitals with a U have less symmetry than the starting structure, and the atoms were free to follow. A run that starts from free atoms' orbitals, with high parallel spins, ends instead in a metal. Before DFT's relaxation, which may have begun from a structure that a learned potential had relaxed, that lies 5 meV per atom above the lowest state that a search of the orbitals finds."]}}